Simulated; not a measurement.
{"formula": "KNa2BaFeTi3Si4O18", "space_group": "P1", "property": "refractive index and optical absorption", "method": {"name": "r²SCAN+U by independent particles, moved to HSE06's gap, without excitons, local fields, phonons or spin–orbit coupling", "program": "dft", "known_error": "We have no test on magnets, and in our tests on 54 other crystals with direct gaps over 1.2 eV, it missed the refractive index measured below the gap by 3% on average."}, "notes": ["In a magnet one shift for all transitions is crude, and those within an ion's own shell, which colour many such crystals, are missing.", "The onsets share the error of HSE06's gap. In our tests on 44 magnetic insulators of 3d metals, HSE06 missed the measured gap, mostly an edge of absorption, by 0.7 eV on average, and was usually too wide.", "The remaining notes are on the crystal's structure and ground state.", "In our tests on oxides, the gap in r²SCAN with a U missed measured ones by 0.5 eV on average, and was about as often too wide as too narrow.", "r²SCAN+U can choose the wrong magnetic order, or give one to a crystal that really has none."], "structure": {"cell": {"a": 5.352, "b": 7.071, "c": 10.711, "alpha": 70.6, "beta": 83.88, "gamma": 90.02}, "sites": [["K", "1a", -0.0003, -0.0049, -0.0016], ["Na", "1a", 0.237, 0.979, 0.5645], ["Na", "1a", 0.7365, 0.7205, 0.5658], ["Ba", "1a", 0.4783, 0.4364, 0.1227], ["Fe", "1a", 0.239, 0.4443, 0.5624], ["Ti", "1a", 0.0373, 0.5643, 0.8478], ["Ti", "1a", 0.4411, 0.8537, 0.2778], ["Ti", "1a", 0.7364, 0.2226, 0.5646], ["Si", "1a", 0.5265, 0.2912, 0.845], ["Si", "1a", 0.5438, 0.864, 0.8374], ["Si", "1a", 0.9351, 0.1383, 0.2915], ["Si", "1a", 0.9475, 0.5797, 0.2834], ["O", "1a", 0.0142, 0.2194, 0.6552], ["O", "1a", 0.0844, 0.6242, 0.6771], ["O", "1a", 0.2011, 0.0692, 0.2388], ["O", "1a", 0.21, 0.7029, 0.2148], ["O", "1a", 0.2668, 0.3504, 0.914], ["O", "1a", 0.2841, 0.7315, 0.891], ["O", "1a", 0.396, 0.7414, 0.448], ["O", "1a", 0.4636, 0.3154, 0.4661], ["O", "1a", 0.5224, 0.0451, 0.9018], ["O", "1a", 0.5386, 0.376, 0.6831], ["O", "1a", 0.583, 0.9619, 0.6766], ["O", "1a", 0.698, 0.0724, 0.232], ["O", "1a", 0.7081, 0.7003, 0.2231], ["O", "1a", 0.7623, 0.3614, 0.9038], ["O", "1a", 0.7799, 0.734, 0.8957], ["O", "1a", 0.8926, 0.0747, 0.4513], ["O", "1a", 0.935, 0.5019, 0.4442], ["O", "1a", 0.9549, 0.3875, 0.2261]], "relaxed_in": "r²SCAN+U (U = 2.5 eV on Fe and 1.4 eV on Ti)", "starting_structure": "a calculated one from the Materials Project"}, "values": {"refractive_index_at_long_wavelengths": 1.81, "electronic_permittivity": 3.28, "refractive_index_at_589_nm": 1.85, "refractive_index_at_589_nm_by_polarisation": {"along b": 1.8, "at 25° from c": 1.85, "at 10° from a": 1.89}, "birefringence_at_long_wavelengths": 0.079, "birefringence_at_589_nm": 0.092, "abbe_number": 30, "onset_of_direct_absorption_at_1_per_μm_eV": 4.01, "onset_above_band_gap_eV": 0.03, "onset_of_direct_absorption_at_10_per_μm_eV": 4.48, "direct_absorption_at_589_nm_per_μm": 0, "efficiency_of_an_ideal_solar_cell_0.5_μm_thick_by_direct_absorption_percent": 0.0}, "ground_state": {"method": "r²SCAN+U", "program": "dft", "energy_above_hull_meV_per_atom": 9, "magnetic_order": "antiferromagnetic"}, "notes_on_the_results": {"notes": ["Every transition is moved up by 1.07 eV, which makes the least direct gap 3.99 eV, as in HSE06. That is also its band gap, to within 0.02 eV.", "The transition across r²SCAN+U's least direct gap is forbidden or nearly so: its Kane energy 2|p|²/m is under 0.01 eV. The first transition at that point whose mean Kane energy is 1 eV or more lies 1.94 eV higher.", "Some polarisation reaches 1 per μm at 3.99 eV, and at 4.63 eV all of them do, a spread of 0.64 eV. The first polarisation lies at 9° from a and the last at 26° from c, 77° apart. In between, the strongest absorption falls back to 0.18 per μm, at 4.22 eV.", "Up to 11 eV, the mean ε₂, smoothed by 0.1 eV, has peaks of 0.66 at 4.5 eV, 2.7 at 6.0 eV and 3.7 at 8.4 eV."]}, "run_times": {"this_property": ["HSE06 single point with band energies (60 atoms, 12 k-points, bands at 7 k-points, spin-polarised): 2.8 min on 32 vCPUs (AMD EPYC).", "r²SCAN+U single point with independent-particle optics (60 atoms, 63 k-points, 431 bands, k·p interpolation between the k-points, spin-polarised): 11 min on 16 vCPUs (Intel Xeon).", "r²SCAN+U single point with independent-particle optics (60 atoms, 63 k-points, 1 k-point for the optics, 140 empty bands, spin-polarised): 5.7 min on 16 vCPUs (Intel Xeon).", "Together these used 6.0 vCPU-hours."]}}